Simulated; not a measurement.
{"formula": "Te2I", "space_group": "Pnma", "property": "band gap", "method": {"name": "HSE06, without phonons or spin–orbit coupling, but for the values that name the coupling", "program": "dft", "known_error": "In our tests on 27 semiconductors to which it gave under 1 eV, HSE06 missed the measured gap by 0.2 eV on average."}, "notes": ["The change that spin–orbit coupling makes to the gap is from HSE06 made self-consistent with it.", "In our tests on 16 gaps under 4 eV, HSE06 with the coupling was 0.2 eV narrower than measured on average, and it can be 1 eV narrower in an ionic crystal."], "caution": "The crystal's structure or ground state is in some doubt; see the notes after the results.", "structure": {"cell": {"a": 15.577, "b": 4.129, "c": 13.833}, "sites": [["Te", "4c", 0.075, 0.25, 0.2311], ["Te", "4c", 0.2222, 0.25, 0.5567], ["Te", "4c", 0.3157, 0.25, 0.1939], ["Te", "4c", 0.4105, 0.25, 0.5859], ["I", "4c", 0.1563, 0.25, 0.864], ["I", "4c", 0.4462, 0.25, 0.8952]], "relaxed_in": "r²SCAN+rVV10", "starting_structure": "a measured one from the Crystallography Open Database"}, "values": {"band_gap_eV": 0.83, "gap_type": "direct", "valence_top_at": "Γ", "conduction_bottom_at": "Γ", "least_direct_gap_eV": 0.83, "band_gap_with_spin_orbit_eV": 0.65, "least_direct_gap_with_spin_orbit_eV": 0.65}, "measured": ["Measured on Te2I (phase not stated): band gap 0.69 eV (single crystal, thermal gap from conductivity, electrical conductivity vs temperature)."], "ground_state": {"method": "r²SCAN+rVV10", "program": "dft", "energy_above_hull_meV_per_atom": 0, "band_gap_eV": 0.5, "band_gap_with_spin_orbit_eV": 0.35, "magnetic_order": "none"}, "notes_on_the_results": {"notes": ["The coupling changes the ground state's gap by at most a third, and on average narrows its direct gaps by under a third of the least one, so the bands are taken not to be inverted by it.", "The remaining notes are on the crystal's structure and ground state.", "The ground state's band edges weren't searched for again with spin–orbit coupling, so its gap with that may be too wide."]}, "run_times": {"this_property": ["HSE06 single point with band energies, 2 runs (24 atoms): 48 s (10 k-points, bands at 8 k-points) and 72 s (12 k-points, bands at 6 k-points) on 32 vCPUs (Intel Xeon).", "HSE06+SOC single point (24 atoms, 12 k-points): 4.1 min on 32 vCPUs (Intel Xeon).", "Together these used 3.3 vCPU-hours."]}}